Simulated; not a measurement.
{"formula": "CH5O3P", "space_group": "P2_1/c", "property": "Bader charges", "method": {"name": "r²SCAN+rVV10, with Bader's analysis of the density", "program": "our DFT code", "known_error": "In our tests on over 100 crystals, our DFT code's and VASP's mean charges of an element differed by 0.01 e in the median, and by about 0.3 e at most, in perchlorates, where our DFT code's match a calculation with all the electrons."}, "notes": ["Sites are numbered by element in the order of the structure's list, and are given only where an element's atoms differ by 0.05 e or more.", "A Bader charge is not an oxidation state: in a salt it's usually smaller, and in an alloy it also counts how the atoms share the space.", "Our own script averages the atoms' charges, and gives any maximum of the density on a bond between two like atoms of a non-metal or metalloid to those atoms.", "The remaining notes are on the crystal's structure and ground state.", "In a crystal of molecules, the gap in r²SCAN+rVV10 was typically 35 to 45% narrower than by G₀W₀ in our tests."], "caution": "The crystal's structure or ground state is in some doubt; see the notes after the results.", "structure": {"cell": {"a": 14.275, "b": 5.397, "c": 10.218, "beta": 110.06}, "sites": [["C", "4e", 0.2019, 0.193, 0.4924], ["C", "4e", 0.2951, 0.7105, 0.2976], ["H", "4e", 0.0549, 0.5078, 0.1845], ["H", "4e", 0.0605, 0.6796, 0.5064], ["H", "4e", 0.1948, 0.0003, 0.4587], ["H", "4e", 0.2069, 0.2001, 0.6012], ["H", "4e", 0.2682, 0.276, 0.481], ["H", "4e", 0.2289, 0.8004, 0.2261], ["H", "4e", 0.2914, 0.7068, 0.4024], ["H", "4e", 0.3001, 0.5207, 0.2646], ["H", "4e", 0.4415, 0.1863, 0.45], ["H", "4e", 0.4451, 0.0176, 0.1327], ["P", "4e", 0.0935, 0.1407, 0.8952], ["P", "4e", 0.4046, 0.6281, 0.8045], ["O", "4e", 0.0002, 0.7606, 0.5973], ["O", "4e", 0.0966, 0.1287, 0.7442], ["O", "4e", 0.105, 0.631, 0.4515], ["O", "4e", 0.3968, 0.1443, 0.3515], ["O", "4e", 0.4005, 0.6142, 0.6501], ["O", "4e", 0.5029, 0.2552, 0.5999]], "relaxed_in": "r²SCAN+rVV10", "starting_structure": "a measured one from the Crystallography Open Database"}, "values": {"mean_charges_e": {"C": -0.79, "H": 0.32, "P": 3.68, "O": -1.49}, "charges_of_unlike_sites_e": {"H1": 0.67, "H2": 0.68, "H3": 0.09, "H4": 0.08, "H5": 0.08, "H6": 0.07, "H7": 0.08, "H8": 0.09, "H9": 0.68, "H10": 0.67, "O1": -1.52, "O2": -1.48, "O3": -1.48, "O4": -1.48, "O5": -1.47, "O6": -1.53}, "mean_basin_volumes_Å3": {"C": 13.0, "H": 4.3, "P": 3.5, "O": 17.9}}, "ground_state": {"method": "r²SCAN+rVV10", "program": "our DFT code", "energy_above_hull_meV_per_atom": 0, "magnetic_order": "none"}, "notes_on_the_results": {"notes": ["The remaining notes are on the crystal's structure and ground state.", "The crystal's relaxation moved far from the starting structure.", "Its volume ends 10% smaller and its cell's b ends 6% shorter than in the measured structure from which it began. The calculation leaves out thermal and zero-point expansion."]}, "run_times": {"this_property": ["Our DFT code, r²SCAN+rVV10 single point with Bader charges (80 atoms, 60 k-points): 54 s on 16 vCPUs (AMD EPYC)."]}}